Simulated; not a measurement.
{"formula": "Pt4SnGe", "space_group": "C2/c", "property": "Bader charges", "method": {"name": "r²SCAN, with Bader's analysis of the density", "program": "our DFT code", "known_error": "In our tests on over 100 crystals, our DFT code's and VASP's mean charges of an element differed by 0.01 e in the median, and by about 0.3 e at most, in perchlorates, where our DFT code's match a calculation with all the electrons."}, "notes": ["Sites are numbered by element in the order of the structure's list, and are given only where an element's atoms differ by 0.05 e or more.", "A Bader charge is not an oxidation state: in a salt it's usually smaller, and in an alloy it also counts how the atoms share the space.", "Our own script averages the atoms' charges, and gives any maximum of the density on a bond between two like atoms of a non-metal or metalloid to those atoms.", "Electrons between the atoms, as in an electride, count as an atom's unless the density has a maximum there.", "The values leave out spin–orbit coupling."], "structure": {"cell": {"a": 14.437, "b": 4.166, "c": 7.096, "beta": 99.24}, "sites": [["Pt", "8f", 0.0787, 0.2046, 0.9407], ["Pt", "8f", 0.1911, 0.2634, 0.6466], ["Sn", "4e", 0, 0.2979, 0.25], ["Ge", "4c", 0.25, 0.25, 0]], "relaxed_in": "r²SCAN", "starting_structure": "a calculated one from the Alexandria database"}, "values": {"mean_charges_e": {"Pt": -0.49, "Sn": 1.03, "Ge": 0.92}, "charges_of_unlike_sites_e": {"Pt1": -0.63, "Pt2": -0.35}, "mean_basin_volumes_Å3": {"Pt": 19.7, "Sn": 15.9, "Ge": 10.5}}, "ground_state": {"method": "r²SCAN", "program": "our DFT code", "energy_above_hull_meV_per_atom": 89, "magnetic_order": "none"}, "run_times": {"this_property": ["Our DFT code, r²SCAN single point with Bader charges (12 atoms, 432 k-points): 46 s on 16 vCPUs (Intel Xeon)."]}}